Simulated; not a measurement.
{"formula": "C3H5F6FeN4O3P", "space_group": "P-1", "property": "electric field gradients and quadrupole couplings", "method": {"name": "r²SCAN+rVV10", "program": "dft", "known_error": "In our tests on 74 crystals, 83 quadrupole couplings of various elements lay typically 10% from the measured ones, and within 25% four times in five, though small ones can be far off."}, "notes": ["The gradients are for atoms at rest. Vzz is the tensor's principal value of largest size. A coupling is the size of eQVzz/h, for the isotope's tabulated quadrupole moment Q (Stone, IAEA, INDC(NDS)-0833, 2021). A site's number counts its element's sites in the structure's order.", "Our tests had no ²H, and no ¹⁴N in a molecule. Where water or a CH₃, NH₃ or NH₄ group turns, a measured coupling is an average, and can be far smaller.", "The remaining notes are on the crystal's structure and ground state.", "In a crystal of molecules, the gap in r²SCAN+rVV10 was typically 35 to 45% narrower than by G₀W₀ in our tests."], "caution": "Some of these results are doubtful; see the notes after them.", "values": {"sites": {"Fe": {"Vzz_1e21_V_per_m2": -0.74, "asymmetry": 0.9}, "C1": {"Vzz_1e21_V_per_m2": -4.24, "asymmetry": 0.02}, "C2": {"Vzz_1e21_V_per_m2": 2.26, "asymmetry": 0.19}, "C3": {"Vzz_1e21_V_per_m2": 1.9, "asymmetry": 0.03}, "P1": {"Vzz_1e21_V_per_m2": -0.3, "asymmetry": 0.17}, "P2": {"Vzz_1e21_V_per_m2": 0.091, "asymmetry": 0.56}, "O1": {"Vzz_1e21_V_per_m2": 5.8, "asymmetry": 0.86, "isotope": "17O", "quadrupole_coupling_size_MHz": 3.59, "highest_NQR_line_MHz": 0.971}, "O2": {"Vzz_1e21_V_per_m2": 5.86, "asymmetry": 0.86, "isotope": "17O", "quadrupole_coupling_size_MHz": 3.63, "highest_NQR_line_MHz": 0.982}, "O3": {"Vzz_1e21_V_per_m2": 6.11, "asymmetry": 0.81, "isotope": "17O", "quadrupole_coupling_size_MHz": 3.78, "highest_NQR_line_MHz": 1.03}, "N1": {"Vzz_1e21_V_per_m2": -3.8, "asymmetry": 0.71, "Vzz_axis": "towards a neighbouring O", "isotope": "14N", "quadrupole_coupling_size_MHz": 1.88, "highest_NQR_line_MHz": 1.74}, "N2": {"Vzz_1e21_V_per_m2": -3.96, "asymmetry": 0.68, "Vzz_axis": "towards a neighbouring O", "isotope": "14N", "quadrupole_coupling_size_MHz": 1.96, "highest_NQR_line_MHz": 1.8}, "N3": {"Vzz_1e21_V_per_m2": -3.35, "asymmetry": 0.04, "Vzz_axis": "towards a neighbouring C", "isotope": "14N", "quadrupole_coupling_size_MHz": 1.66, "highest_NQR_line_MHz": 1.26}, "N4": {"Vzz_1e21_V_per_m2": -3.79, "asymmetry": 0.74, "Vzz_axis": "towards a neighbouring O", "isotope": "14N", "quadrupole_coupling_size_MHz": 1.87, "highest_NQR_line_MHz": 1.75}, "H1": {"Vzz_1e21_V_per_m2": 2.76, "asymmetry": 0.03, "isotope": "2H", "quadrupole_coupling_size_MHz": 0.191, "highest_NQR_line_MHz": 0.145}, "H2": {"Vzz_1e21_V_per_m2": 2.77, "asymmetry": 0.05, "isotope": "2H", "quadrupole_coupling_size_MHz": 0.192, "highest_NQR_line_MHz": 0.146}, "H3": {"Vzz_1e21_V_per_m2": 2.77, "asymmetry": 0.04, "isotope": "2H", "quadrupole_coupling_size_MHz": 0.191, "highest_NQR_line_MHz": 0.145}, "H4": {"Vzz_1e21_V_per_m2": 2.72, "asymmetry": 0.04, "isotope": "2H", "quadrupole_coupling_size_MHz": 0.188, "highest_NQR_line_MHz": 0.143}, "H5": {"Vzz_1e21_V_per_m2": 2.81, "asymmetry": 0.05, "isotope": "2H", "quadrupole_coupling_size_MHz": 0.194, "highest_NQR_line_MHz": 0.148}, "F1": {"Vzz_1e21_V_per_m2": 19.2, "asymmetry": 0.02}, "F2": {"Vzz_1e21_V_per_m2": 18.9, "asymmetry": 0.01}, "F3": {"Vzz_1e21_V_per_m2": 19.0, "asymmetry": 0.01}, "F4": {"Vzz_1e21_V_per_m2": 19.0, "asymmetry": 0.01}, "F5": {"Vzz_1e21_V_per_m2": 19.1, "asymmetry": 0.0}, "F6": {"Vzz_1e21_V_per_m2": 19.0, "asymmetry": 0.01}}}, "structure": {"cell": {"a": 7.257, "b": 7.366, "c": 11.902, "alpha": 73.33, "beta": 88.37, "gamma": 61.12}, "sites": [["Fe", "2i", 0.2123, 0.4957, 0.7184], ["C", "2i", 0.3024, 0.3022, 0.9885], ["C", "2i", 0.3609, 0.2199, 0.1149], ["C", "2i", 0.4626, 0.3345, 0.1554], ["P", "1a", 0, 0, 0], ["P", "1f", 0.5, 0, 0.5], ["O", "2i", 0.0222, 0.3224, 0.6137], ["O", "2i", 0.0382, 0.0497, 0.3524], ["O", "2i", 0.4074, 0.596, 0.376], ["N", "2i", 0.0606, 0.7652, 0.6856], ["N", "2i", 0.0968, 0.3839, 0.6653], ["N", "2i", 0.2613, 0.3728, 0.8874], ["N", "2i", 0.4471, 0.4319, 0.6713], ["H", "2i", 0.2173, 0.2422, 0.1553], ["H", "2i", 0.3513, 0.5086, 0.1345], ["H", "2i", 0.3963, 0.6886, 0.8872], ["H", "2i", 0.4698, 0.0442, 0.138], ["H", "2i", 0.5083, 0.2618, 0.2506], ["F", "2i", 0.0171, 0.1185, 0.8661], ["F", "2i", 0.0588, 0.7827, 0.9652], ["F", "2i", 0.2498, 0.9081, 0.037], ["F", "2i", 0.2971, 0.2383, 0.4384], ["F", "2i", 0.3432, 0.9048, 0.5482], ["F", "2i", 0.5006, 0.9384, 0.3799]], "relaxed_in": "r²SCAN+rVV10", "starting_structure": "a measured one from the Crystallography Open Database"}, "ground_state": {"method": "r²SCAN+rVV10", "program": "dft", "energy_above_hull_meV_per_atom": 424, "magnetic_order": "none"}, "notes_on_the_results": {"notes": ["By Löwdin's projections, N1's p orbital along the axis of Vzz holds 1.14 electrons, and the two across it 1.12 each on average; N2's p orbital along the axis of Vzz holds 1.14 electrons, and the two across it 1.11 each on average; N4's p orbital along the axis of Vzz holds 1.14 electrons, and the two across it 1.12 each on average. These counts move charge from anions to cations, so they compare only between sites with like neighbours, and to about 0.03 electron. In our tests an imbalance of under 0.2 electron followed the gradient poorly.", "Where the asymmetry is near 1, Vzz's sign and axis say little.", "The remaining notes are on the crystal's structure and ground state.", "Its volume ends 8% smaller than in the measured structure from which it began. The calculation leaves out thermal and zero-point expansion."]}, "run_times": {"this_property": ["r²SCAN+rVV10 single point with electric field gradients (46 atoms, 75 k-points): 43 s on 16 vCPUs (Intel Xeon).", "r²SCAN+rVV10 single point (46 atoms, 75 k-points): 67 s on 16 vCPUs (Intel Xeon).", "Together these used 29 vCPU-minutes."]}}